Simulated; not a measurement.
{"formula": "RbLi2Mg2F7", "space_group": "I4/mmm", "property": "refractive index and optical absorption", "method": {"name": "r²SCAN by independent particles, moved to HSE06's gap, without excitons, local fields, phonons or spin–orbit coupling", "program": "dft", "known_error": "In our tests on 54 crystals with direct gaps over 1.2 eV, it missed the refractive index measured below the gap by 3% on average, while Abbe numbers were about a quarter too high, and absorption near the edge was often only half the measured."}, "notes": ["The onsets rest on HSE06's gap, which is too narrow in such halides, and leave out excitons, which lower a real edge and so take back part of that error. In our tests on five, that gap lay from 1.5 eV under the measured edge of absorption to 0.3 above it.", "The remaining notes are on the crystal's structure and ground state.", "The gap of a halide in r²SCAN is typically 25 to 35% too narrow, by our tests."], "structure": {"cell": {"a": 4, "c": 16.723}, "sites": [["Rb", "2a", 0, 0, 0], ["Li", "4d", 0, 0.5, 0.25], ["Mg", "4e", 0, 0, 0.3805], ["F", "2b", 0, 0, 0.5], ["F", "4e", 0, 0, 0.263], ["F", "8g", 0, 0.5, 0.1248]], "relaxed_in": "r²SCAN", "starting_structure": "a calculated one from the Alexandria database"}, "values": {"refractive_index_at_long_wavelengths": 1.41, "electronic_permittivity": 1.99, "refractive_index_at_589_nm": 1.42, "birefringence_at_long_wavelengths": 0.002, "birefringence_at_589_nm": 0.002, "abbe_number": 130, "onset_of_direct_absorption_at_1_per_μm_eV": 10.05, "onset_above_band_gap_eV": 0.33, "onset_of_direct_absorption_at_10_per_μm_eV": 10.51, "direct_absorption_at_589_nm_per_μm": 0, "efficiency_of_an_ideal_solar_cell_0.5_μm_thick_by_direct_absorption_percent": 0.0}, "ground_state": {"method": "r²SCAN", "program": "dft", "energy_above_hull_meV_per_atom": 16, "magnetic_order": "none"}, "notes_on_the_results": {"notes": ["Every transition is moved up by 1.31 eV, which makes the least direct gap 10.04 eV, as in HSE06. The band gap in HSE06 is 9.72 eV, and without phonons nothing is absorbed between the two.", "The transition across r²SCAN's least direct gap, at Γ, is allowed: its Kane energy 2|p|²/m is 5.32 eV, as a mean over polarisations (8.0 across c and 0.00 along c). That is summed over the 2 transitions within about 0.03 eV of the lowest. Another strong transition lies only 0.08 eV higher, and isn't counted.", "The polarisations' onsets lie close together: their spread, from where one reaches 1 per μm to where all do, is 0.07 eV.", "Up to 17 eV, the mean ε₂, smoothed by 0.1 eV, has peaks of 1.9 at 13.4 eV and 1.8 at 14.2 eV."]}, "run_times": {"this_property": ["HSE06 single point with band energies (12 atoms, 75 k-points, bands at 3 k-points): 8 s on 16 vCPUs (AMD EPYC).", "r²SCAN single point with independent-particle optics (12 atoms, 147 k-points, 82 bands, k·p interpolation between the k-points): 26 s on 4 vCPUs (Intel Xeon).", "r²SCAN single point with independent-particle optics (12 atoms, 147 k-points, 1 k-point for the optics, 28 empty bands): 15 s on 4 vCPUs (Intel Xeon).", "Together these used 4.9 vCPU-minutes."]}}